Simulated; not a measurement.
{"formula": "Th3Au4", "space_group": "R-3", "property": "relaxed structure and formation energy", "method": {"name": "r²SCAN", "program": "our DFT code", "known_error": "On alloys and other crystals with few anions or none in our tests, it missed measured formation enthalpies by 0.05 eV per atom and volumes by 1.5% on average. Its competing phases and elements may have used any of our builds. Put on one zero, their energies agreed within 0.13 meV per atom in nine of ten, but about one magnetic run in fifty ended in another state."}, "notes": ["A learned potential took the relaxation's first steps, and DFT finished it. No distortion of lower symmetry was looked for, except any that an order of spins or orbitals brings, so the crystal may be unstable against one.", "The values with spin–orbit coupling rest on a further run, with no atom moved. All the others leave it out. In our tests on ThN and ThTe, the coupling raised the formation energy by 0.01 eV per atom in our DFT code, but by 0.06 and 0.03 in VASP.", "The hull is built from a list of measured and predicted phases of these elements, in the same method. Most of those were relaxed by a learned potential and then loosely by DFT, which in a few left the potential's cell as it was.", "In our tests the cohesive energies of 22 transition metals missed by 0.4 eV per atom on average, and a compound carries its elements' errors in proportion.", "In our tests the cohesive energies of Th to Cm missed by up to 1 eV per atom.", "The states at the Fermi level are averaged over about 0.1 eV.", "A label such as Au1 counts that element's sites, in the structure's order.", "The formation energy is relative to fcc Th and fcc Au.", "Our list of phases has no other structure of this formula, so none was compared.", "Thorium has no stable isotope, so this crystal is radioactive."], "values": {"formation_energy_eV_per_atom": -0.722, "energy_above_hull_meV_per_atom": 0, "cohesive_energy_eV_per_atom": 5.22, "band_gap_eV": 0.0, "states_at_fermi_level_per_eV_per_atom": 0.89, "unenhanced_sommerfeld_coefficient_mJ_per_K2_per_mol_of_atoms": 2.1, "density_g_per_cm3": 14.25, "volume_Å3_per_atom": 24.7, "magnetic_order": "none", "formation_energy_with_spin_orbit_eV_per_atom": -0.763, "band_gap_with_spin_orbit_eV": 0.0, "states_at_fermi_level_with_spin_orbit_per_eV_per_atom": 0.85, "dimensions_of_bonding": 3, "is_polar": false, "nearest_neighbours_Å": {"Th–Au": 3.01}, "neighbours": {"Th": "9 Au at 3.01 to 3.44 Å and 3 Th (1 at 3.57 and 2 at 4.00 Å)", "Au1": "6 Th at 3.05 Å and 2 Au at 3.15 Å", "Au2": "6 Th at 3.12 Å and 2 Au at 3.15 Å", "Au3": "7 Th at 3.01 to 3.44 Å and 3 Au (1 at 3.02 and 2 at 3.15 Å)"}, "lowest_mixture_of_other_formulas": [{"formula": "Th7Au10", "space_group": "Cmce", "share_of_atoms": 0.809, "formation_energy_eV_per_atom": -0.736, "structure_is_by_analogy": true}, {"formula": "ThAu", "space_group": "Pnma", "share_of_atoms": 0.191, "formation_energy_eV_per_atom": -0.666, "structure_is_by_analogy": true}], "energy_above_that_mixture_meV_per_atom": 0}, "structure": {"cell": {"a": 13.795, "c": 6.293}, "sites": [["Th", "18f", 0.0455, 0.2108, 0.2384], ["Au", "3a", 0, 0, 0], ["Au", "3b", 0, 0, 0.5], ["Au", "18f", 0.0551, 0.447, 0.376]], "relaxed_in": "r²SCAN", "before_relaxation": {"source": "a calculated one from the Materials Project", "space_group": "R-3", "cell": {"a": 13.807, "c": 6.285}, "sites": [["Th", "18f", 0.0454, 0.2108, 0.2386], ["Au", "3a", 0, 0, 0], ["Au", "3b", 0, 0, 0.5], ["Au", "18f", 0.0555, 0.4471, 0.3768]]}}, "notes_on_the_results": {"notes": ["The relaxed crystal is itself among the listed phases, one from the Materials Project, and the Materials Project or the COD lists a sample in its space group.", "No lower state came from starting with parallel or opposed spins."]}, "run_times": {"relaxation_and_ground_state": ["Our DFT code, r²SCAN single point, 3 runs (14 atoms): from 13 s (112 k-points, light settings) to 63 s (32 k-points, spin-polarised) on 4 vCPUs (AMD EPYC), summing to 93 s.", "Our DFT code, r²SCAN single point, 9 runs: from 14 s to 45 s (both of those: 14 atoms, 112 k-points, spin-polarised, light settings) on 16 vCPUs (AMD EPYC), summing to 3.9 min.", "Our DFT code, r²SCAN relaxation (14 atoms, 135 k-points, 6 steps): 20 s on 16 vCPUs (AMD EPYC).", "Our DFT code, r²SCAN single point with band energies (14 atoms, 135 k-points, bands at 133 k-points): 21 s on 16 vCPUs (AMD EPYC).", "Our DFT code, r²SCAN single point with density of states (14 atoms, 80 k-points, 640-point k-mesh for the density of states): 21 s on 16 vCPUs (AMD EPYC).", "Our DFT code, r²SCAN+SOC single point with density of states (14 atoms, 80 k-points, 640-point k-mesh for the density of states): 63 s on 16 vCPUs (AMD EPYC).", "Together these used 1.7 vCPU-hours."]}}